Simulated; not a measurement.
{"formula": "SnP15", "space_group": "P-1", "property": "band gap", "method": {"name": "HSE06, without phonons or spin–orbit coupling, but for the values that name the coupling", "program": "dft", "known_error": "In our tests HSE06 closed several narrow gaps, of up to 0.3 eV, and an optical one of 0.75 eV. A zero can also be false where the real crystal has a lower symmetry."}, "caution": "The crystal's structure or ground state is in some doubt; see the notes after the results.", "structure": {"cell": {"a": 6.788, "b": 10.26, "c": 11.355, "alpha": 96.81, "beta": 102.69, "gamma": 114.33}, "sites": [["Sn", "2i", 0.2819, 0.2972, 0.0006], ["P", "2i", 0.0655, 0.4725, 0.7603], ["P", "2i", 0.1536, 0.2921, 0.3634], ["P", "2i", 0.1201, 0.6324, 0.1097], ["P", "2i", 0.0158, 0.7992, 0.8384], ["P", "2i", 0.206, 0.5207, 0.3915], ["P", "2i", 0.1447, 0.8003, 0.5688], ["P", "2i", 0.1518, 0.0135, 0.6399], ["P", "2i", 0.2544, 0.8443, 0.2508], ["P", "2i", 0.2713, 0.7047, 0.8626], ["P", "2i", 0.258, 0.0272, 0.841], ["P", "2i", 0.4119, 0.5775, 0.1361], ["P", "2i", 0.4264, -0.0003, 0.1475], ["P", "2i", 0.5219, 0.6241, 0.3379], ["P", "2i", 0.4254, 0.7886, 0.716], ["P", "2i", 0.5372, 0.8436, 0.3988]], "relaxed_in": "r²SCAN+rVV10", "starting_structure": "a guess, made by putting other elements into another crystal's structure, and relaxing or resizing it with learned potentials"}, "values": {"band_gap_eV": 0.0, "band_gap_with_spin_orbit_eV": 0.0}, "ground_state": {"method": "r²SCAN+rVV10", "program": "dft", "energy_above_hull_meV_per_atom": 58, "band_gap_eV": 0.0, "band_gap_with_spin_orbit_eV": 0.0, "magnetic_order": "none"}, "notes_on_the_results": {"notes": ["When HSE06 is made self-consistent with spin–orbit coupling, there is still no gap.", "The remaining notes are on the crystal's structure and ground state.", "The crystal's relaxation moved far from the starting structure.", "The ground state's Fermi level lies about 0.7 eV above a gap of about 0.4 eV, with 2 electrons between them for every 32 atoms."]}, "run_times": {"this_property": ["HSE06 single point with band energies (32 atoms, 18 k-points, bands at 10 k-points): 11 min on 32 vCPUs (AMD EPYC).", "r²SCAN+SOC single point with band energies (32 atoms, 48 k-points, with a search for the band edges over many further k-points): 69 s on 16 vCPUs (AMD EPYC).", "HSE06+SOC single point with band energies (32 atoms, 18 k-points, bands at 5 k-points): 2.7 h on 16 vCPUs (AMD EPYC).", "r²SCAN single point, 2 runs (32 atoms): 9 s (18 k-points) and 35 s (140 k-points) on 16 vCPUs (AMD EPYC).", "r²SCAN single point with band energies (32 atoms, 72 k-points, bands at 217 k-points): 69 s on 16 vCPUs (AMD EPYC).", "Together these used 49 vCPU-hours."]}}